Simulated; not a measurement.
{"formula": "La3AuGe3", "space_group": "Imm2", "property": "relaxed structure and formation energy", "method": {"name": "r²SCAN", "program": "our DFT code", "known_error": "On alloys and other crystals with few anions or none in our tests, it missed measured formation enthalpies by 0.05 eV per atom and volumes by 1.5% on average. Its competing phases and elements may have used any of our builds. Put on one zero, their energies agreed within 0.13 meV per atom in nine of ten, but about one magnetic run in fifty ended in another state."}, "notes": ["A learned potential took the relaxation's first steps, and DFT finished it. No distortion of lower symmetry was looked for, except any that an order of spins or orbitals brings, so the crystal may be unstable against one.", "The values with spin–orbit coupling rest on a further run, with no atom moved and the spins started along c. All the others leave it out. In our tests on six compounds, our DFT code and VASP differed by 0.01 eV per atom on average in the coupling's effect on the formation energy.", "The hull is built from a list of measured and predicted phases of these elements, in the same method. Most of those were relaxed by a learned potential and then loosely by DFT, which in a few left the potential's cell as it was.", "In our tests the cohesive energies of 22 transition metals missed by 0.4 eV per atom on average, and a compound carries its elements' errors in proportion.", "The states at the Fermi level are averaged over about 0.1 eV.", "A label such as La1 counts that element's sites, in the structure's order.", "The formation energy is relative to double hcp La, fcc Au and diamond Ge.", "Our list of phases has no other structure of this formula, so none was compared."], "caution": "Some of these results are doubtful; see the notes after them.", "structure": {"cell": {"a": 4.277, "b": 4.449, "c": 19.156}, "sites": [["La", "2a", 0, 0, 0], ["La", "2a", 0, 0, 0.368], ["La", "2b", 0, 0.5, 0.6813], ["Au", "2b", 0, 0.5, 0.2494], ["Ge", "2a", 0, 0, 0.5385], ["Ge", "2a", 0, 0, 0.8278], ["Ge", "2b", 0, 0.5, 0.1187]], "relaxed_in": "r²SCAN", "before_relaxation": {"source": "a calculated one from the Alexandria database", "space_group": "Imm2", "cell": {"a": 4.294, "b": 4.449, "c": 19.203}, "sites": [["La", "2a", 0, 0, 0], ["La", "2a", 0, 0, 0.3675], ["La", "2b", 0, 0.5, 0.6799], ["Au", "2b", 0, 0.5, 0.2496], ["Ge", "2a", 0, 0, 0.5362], ["Ge", "2a", 0, 0, 0.8297], ["Ge", "2b", 0, 0.5, 0.118]]}}, "values": {"formation_energy_eV_per_atom": -0.912, "energy_above_hull_meV_per_atom": 46, "cohesive_energy_eV_per_atom": 4.75, "band_gap_eV": 0.0, "states_at_fermi_level_per_eV_per_atom": 0.4, "unenhanced_sommerfeld_coefficient_mJ_per_K2_per_mol_of_atoms": 0.94, "density_g_per_cm3": 7.58, "volume_Å3_per_atom": 26.04, "magnetic_order": "antiferromagnetic", "kind_of_order_is_decided_in_this_method": true, "net_moment_μB_per_formula_unit": 0.0, "formation_energy_with_spin_orbit_eV_per_atom": -0.923, "band_gap_with_spin_orbit_eV": 0.0, "states_at_fermi_level_with_spin_orbit_per_eV_per_atom": 0.42, "dimensions_of_bonding": 3, "is_polar": true, "nearest_neighbours_Å": {"Au–Ge": 2.5, "Ge–Ge": 2.63, "La–Ge": 3.17, "La–Au": 3.18}, "neighbours": {"La1": "7 Ge (4 at 3.17, 2 at 3.18 and 1 at 3.30 Å) and 6 La (4 at 3.99 and 2 at 4.08 Å)", "La2": "2 Au at 3.18 Å, 5 Ge (4 at 3.18 and 1 at 3.27 Å) and 4 La at 3.99 Å", "La3": "8 Ge (4 at 3.31, 2 at 3.53 and 2 at 3.58 Å) and 4 Au at 3.35 Å", "Au": "3 Ge (1 at 2.50 and 2 at 2.61 Å) and 6 La (2 at 3.18 and 4 at 3.35 Å)", "Ge1": "2 Ge at 2.63 Å (109° apart) and 7 La (4 at 3.17, 1 at 3.27 and 2 at 3.53 Å)", "Ge2": "2 Au at 2.61 Å (110° apart) and 7 La (4 at 3.18, 1 at 3.30 and 2 at 3.58 Å)", "Ge3": "1 Au at 2.50 Å, 2 Ge at 2.63 Å and 6 La (2 at 3.18 and 4 at 3.31 Å)"}, "lowest_mixture_of_other_formulas": [{"formula": "LaGe", "space_group": "Cmcm", "share_of_atoms": 0.571, "formation_energy_eV_per_atom": -0.942, "structure_is_from": "the Materials Project"}, {"formula": "LaAuGe", "space_group": "P6_3mc", "share_of_atoms": 0.429, "formation_energy_eV_per_atom": -0.977, "structure_is_from": "the Materials Project"}], "energy_above_that_mixture_meV_per_atom": 46}, "notes_on_the_results": {"notes": ["Only some starts reach its moments, and DFT often gives such a metal moments that the real one lacks, so this one's may not be real."]}, "run_times": {"relaxation_and_ground_state": ["The learned potential PET-MAD, first guess at the structure, which DFT may not use (7 atoms): 14 s on 4 vCPUs (AMD EPYC).", "Our DFT code, r²SCAN single point, 10 runs (7 atoms): from 16 s (243 k-points, light settings) to 68 s (324 k-points, spin-polarised, light settings) on 4 vCPUs (AMD EPYC), summing to 7.6 min.", "Our DFT code, r²SCAN single point, 8 runs (spin-polarised): from 19 s (7 atoms, 480 k-points, light settings) to 2.6 min (28 atoms, 120 k-points, light settings) on 16 vCPUs, summing to 9.3 min.", "Our DFT code, r²SCAN relaxation, 2 runs (7 atoms, 200 k-points, 5 steps): 13 s and 28 s (spin-polarised) on 16 vCPUs (AMD EPYC).", "Our DFT code, r²SCAN single point with band energies (14 atoms, 256 k-points, bands at 156 k-points, spin-polarised): 1.9 min on 16 vCPUs (AMD EPYC).", "Our DFT code, r²SCAN single point with density of states (14 atoms, 50 k-points, 400-point k-mesh for the density of states, spin-polarised): 52 s on 16 vCPUs (AMD EPYC).", "Our DFT code, r²SCAN+SOC single point with density of states (14 atoms, 50 k-points, 400-point k-mesh for the density of states): 2.6 min on 16 vCPUs (AMD EPYC).", "Together these used 4.6 vCPU-hours."]}}